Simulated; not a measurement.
{"formula": "Se2F", "space_group": "P1", "property": "large polarons", "method": {"name": "r²SCAN+rVV10, by Fröhlich's model and Feynman's solution of it, from the band masses, the Born charges and the vibrations at Γ, with the response to a field in r²SCAN", "program": "dft", "known_error": "In our tests on six simple semiconductors and halides, the electrons' coupling lay within 20% of the value that follows from measurements in five (listed by Devreese, arXiv:cond-mat/0004497) and was half of it in CuCl (whose measured phonon we took from memory), and holes, edges of d or f bands and compounds of Pb, Bi or Po weren't tested."}, "notes": ["Spin–orbit coupling is left out. Where an edge is made of the levels of Se, other than s levels, it can change that carrier's mass severalfold, and the other values change with the mass.", "Masses are in electron masses, at the polar phonons' energy from each band edge, and α is the Fröhlich coupling. The model leaves out short-range forces, which can trap a carrier whatever its α.", "Here k is in the reciprocal vectors of the cell that is given.", "The remaining notes are on the crystal's structure and ground state.", "The gap in r²SCAN+rVV10 is typically 20 to 30% too narrow, by our tests."], "caution": "Some of these results are doubtful; see the notes after them.", "values": {"electron_frohlich_coupling": 1.55, "electron_polaron_binding_meV": 36, "electron_polaron_mass_m_e": 0.84, "hole_frohlich_coupling": 1.3, "hole_polaron_binding_meV": 31, "hole_polaron_mass_m_e": 0.49, "mean_longitudinal_polar_phonon_meV": 21}, "structure": {"cell": {"a": 4.724, "b": 5.588, "c": 6.202, "alpha": 113.95, "beta": 93.83, "gamma": 113.12}, "sites": [["Se", "1a", 0, 0, 0], ["Se", "1a", 0.1832, 0.7511, 0.6529], ["Se", "1a", 0.4754, 0.425, 0.17], ["Se", "1a", 0.7192, 0.2898, 0.4247], ["F", "1a", 0.2853, 0.5592, 0.8175], ["F", "1a", 1.0333, 0.8986, 0.4697]], "relaxed_in": "r²SCAN+rVV10", "starting_structure": "a calculated one from the Alexandria database"}, "ground_state": {"method": "r²SCAN+rVV10", "program": "dft", "energy_above_hull_meV_per_atom": 96, "magnetic_order": "none"}, "notes_on_the_results": {"notes": ["ε∞ is 7.23 and ε₀ is 13.1, and 1/ε∞ − 1/ε₀, as a mean over directions, is 0.0624. The longitudinal polar modes that screen most lie between 8 and 58 meV. One mean stands for them only roughly.", "Electrons, at a point near k = (0.25, 0.31, −0.38): the conductivity mass is 0.57, and α uses ⟨√m⟩² = 0.76. Summed over the polar modes, α is 1.55, and with a mean phonon of 23 meV the length √(ħ/2mω) is 14.7 Å. The polaron is bound by 36.3 meV, and its mass is 0.84. With the band's anisotropy, the coupling is taken to add to the polaron's mass as α = 2.04 would in a round band. By direction and band, the masses run from about 0.25 to 4.2 or more, so one mass stands for them only roughly. At 0.34 Å⁻¹ from this edge the band is still within 0.03 eV of it, where even the heaviest fitted mass would put it 0.10 eV away. So the band is flatter along that way than the model takes it to be, or has another valley there, and these carriers' values are rough.", "Holes, at the zone-boundary point k = (0, 0.5, −0.5): the conductivity mass is 0.33, and α uses ⟨√m⟩² = 0.57. Summed over the polar modes, α is 1.30, and with a mean phonon of 23 meV the length √(ħ/2mω) is 17.0 Å. The polaron is bound by 30.7 meV, and its mass is 0.49. With the band's anisotropy, the coupling is taken to add to the polaron's mass as α = 2.11 would in a round band. By direction and band, the masses run from about 0.12 to 2.1 or more, so one mass stands for them only roughly.", "With so narrow a calculated gap, ε∞ and a light band's mass can be far off, and the polarons' values with them.", "The remaining notes are on the crystal's structure and ground state.", "The crystal's relaxation moved far from the starting structure."]}, "run_times": {"this_property": ["r²SCAN+rVV10 finite-difference Γ-point phonons with their ground state (6 atoms, 210 k-points): 2.8 min on 16 vCPUs (Intel Xeon).", "r²SCAN DFPT permittivity and Born charges with their ground state (6 atoms, 210 k-points, further k-points of its own for the field's response): 83 s on 16 vCPUs (Intel Xeon).", "r²SCAN+rVV10 single point with band energies, 2 runs (6 atoms, 80 k-points): 12 s (bands at 393 k-points) and 18 s (bands at 189 k-points) on 16 vCPUs (Intel Xeon).", "r²SCAN+rVV10 single point with band energies, 4 runs (6 atoms, 80 k-points): from 12 s (bands at 1 k-point) to 17 s (bands at 60 k-points) on 4 vCPUs (Intel Xeon), summing to 57 s.", "Together these used 79 vCPU-minutes."]}}